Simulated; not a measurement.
{"step": "CH2CH* → C2H2* + H*", "face": "Ni₂Al₃(10-11)", "about": "Part of a network of reactions for the thermal atomic layer deposition of Ni2Al3 on itself. The slab was cut from the crystal at rev-vdW-DF2's lattice (a = 4.023, c = 4.895 Å), and is 8.5 Å thick, with its lowest 56% of atoms held and Al outermost. In rev-vdW-DF2 it had the lowest surface energy of 27 endings of 9 low-index faces that aren't polar, each in its smallest cell, at chemical potentials midway between those of the film's equilibria with its two neighbouring solids. In rev-vdW-DF2's tests of this slab with Cl, CO and an adatom, a finer k-mesh than the energies' moved an energy of adsorption by up to 0.01 eV (0.9%), a wider cell (where the site was the same) by 0.01 eV (0.9%), and more held layers by 0.04 eV (2.9%), where the percentages are of those energies' mean size.", "method": "Plane-wave PAW DFT in our DFT code. rev-vdW-DF2 made the structures and vibrations, from starts that learned potentials proposed, and r²SCAN+rVV10, optB88-vdW and RPBE are single points on those structures. optB88-vdW is close kin to rev-vdW-DF2, so their agreement shows little, and RPBE has no dispersion, so it binds large fragments too weakly. A star marks what is adsorbed. Each fragment is alone in its cell on a clean face, where a film that grows is crowded and rough. Energies are electronic, with no zero-point energy unless they say so. The slab is Al60Ni30, with its lowest 50 atoms held, in a cell of 1.21 nm² by 25 Å, with a dipole correction. Its k-mesh is 2×2 shifted for structures and 3×3 for energies, which are extrapolated from a Gaussian smearing of 0.2 eV. Each energy had a search for lower electronic states. rev-vdW-DF2's also tested for a magnet, and the other methods have spin only where it found one. Wavenumbers are with the slab held still, so by the reduced mass the stretch of a bond to one of its atoms is too low, by up to about half where that atom is much the lighter. Reactants and products are each at their lowest found, and apart, from runs that aren't among those timed here. Atoms count as bonded within 1.22 times the sum of their covalent radii plus 0.1 Å, and hollows of different stacking aren't told apart.", "search": "The learned potential PET-MAD began 18 scans and 40 guesses with the bonds half made, and refined the lowest, which it also tried at 24 other places. Another learned potential climbed from 32 copies of the lowest tops. DFT tried 2 of the lowest paths, and a lower one may exist. Moves between sites and conformers are taken to be faster than the step. One calculator jumped between all these structures, which is the likely cause of any warning on its trajectory's energy.", "known_errors": ["Against 15 barriers of small molecules on Ru, Rh, Ir and NiAl, derived from measurements (three are those of functionals that match molecular beams, one of them RPBE), the mean absolute error was 0.41 eV (46% of the mean size) in rev-vdW-DF2, 0.50 (55%) in r²SCAN+rVV10, 0.35 (39%) in optB88-vdW and 0.16 (18%) in RPBE. On average rev-vdW-DF2 put the 7 from the gas 0.56 eV (77%) too low, the 5 splittings on the surface 0.29 eV (31%) too low and the 3 recombinations 0.28 eV (22%) too high. In rev-vdW-DF2, 29 differences between them of over 0.2 eV (0.87 on average) were 58% off, and 86% had the right sign. So rev-vdW-DF2 missed our pass mark (0.2 eV and 25%, with differences under 50% off and 85% right in sign). RPBE met it. Trends between faces are barely tested. No measured case had a halogen, a precursor or a large ligand, or was on Mo or a silicide.", "A random 162 steps were searched again on PET-MAD alone, about three times as hard and from another seed. In rev-vdW-DF2 its top was over 0.1 eV lower (about 14% of a typical barrier) in 24, and that much higher in 11. Only 10 of the lower ones were converged saddles that lead to the products, and those were at most 0.5 eV lower.", "As a test of the program alone, VASP made r²SCAN+rVV10 single points on the same structures for 1099 steps of smaller fragments without spin. Its barriers differed from our DFT code's by a mean 0.004 eV (0.6% of their mean size), and by at most 0.03."], "outcome": "The top is a saddle that was converged on DFT's forces, with a negative curvature along its mode. DFT relaxations from its two sides gave the structures before and after it. Those could stop at 0.05 eV/Å, so either may be a shelf and no true minimum.", "top_above_the_reactants_eV": {"rev-vdW-DF2": 0.64, "r²SCAN+rVV10": 0.7, "optB88-vdW": 0.61, "RPBE": 0.66, "range": "0.09 eV, 14% of their mean size (0.09 eV without RPBE)"}, "reaction_energy_eV": {"rev-vdW-DF2": -0.34, "r²SCAN+rVV10": -0.28, "optB88-vdW": -0.43, "RPBE": -0.31, "range": "0.15 eV, 44% of their mean size (0.15 eV without RPBE)", "signs": "agree"}, "rates": {"about": "By transition-state theory, at kT/h over the highest in free energy of the top and the two sides, with no tunnelling, diffusion or count of equivalent paths. Where two fragments meet, a constant is per site, and is to be multiplied by both coverages. The adsorbate's atoms vibrate harmonically on a rigid slab, with imaginary modes and those under 50 cm⁻¹ raised to that, which understates the entropy of what is loosely bound.", "°C": [200, 300, 400], "forward": {"rev-vdW-DF2_zero_point_change_to_the_top_eV": -0.11, "rev-vdW-DF2_prefactor_over_the_top_at_300_°C_per_s": "8.7e+12", "log10_rate_constant_per_s": {"rev-vdW-DF2": [7.2, 8.3, 9.0], "r²SCAN+rVV10": [6.6, 7.8, 8.6], "optB88-vdW": [7.5, 8.5, 9.2], "RPBE": [7.1, 8.1, 8.9], "range": [0.9, 0.7, 0.6], "range_without_RPBE": [0.9, 0.7, 0.6]}}, "backward": {"rev-vdW-DF2_zero_point_change_to_the_top_eV": 0.0, "rev-vdW-DF2_prefactor_over_the_top_at_300_°C_per_s": "9.5e+12", "log10_rate_constant_per_s": {"rev-vdW-DF2": [2.4, 4.3, 5.6], "r²SCAN+rVV10": [2.5, 4.3, 5.6], "optB88-vdW": [1.8, 3.8, 5.2], "RPBE": [2.6, 4.4, 5.7], "range": [0.8, 0.6, 0.5], "range_without_RPBE": [0.7, 0.5, 0.4]}}}, "in_rev-vdW-DF2": {"apart": {"CH2CH*": "C to 2 Al (×2)", "C2H2*": "C to 2 Al (×2)", "H*": "H to 1 Al"}, "along_the_path": {"before": {"eV_against_the_top_on_the_structures_mesh": -0.63, "parting_C3–H4_Å": 1.12, "bonded": "C to 2 Al (×2)"}, "top": {"eV_against_the_top_on_the_structures_mesh": 0.0, "parting_C3–H4_Å": 1.81, "bonded": "C to 2 Al (×2); H to 1 Al"}, "after": {"eV_against_the_top_on_the_structures_mesh": -0.85, "parting_C3–H4_Å": 4.32, "bonded": "C to 2 Al (×2); H to 1 Al"}}, "at_the_top": {"bonds_to_the_slab_Å": {"C1–Al(s)": [2.02, 2.08], "C3–Al(s)": [2.06, 2.4], "H4–Al(s)": [1.65]}, "own_bonds_Å": {"C1–H2": 1.1, "C1–C3": 1.43, "C3–H5": 1.1}, "bader_charge_e": -2.4, "bader_charges_e": {"C1": -1.16, "H2": 0.01, "C3": -0.75, "H4": -0.54, "H5": 0.04}, "work_function_eV": {"clean": 3.87, "with_it": 3.84}, "largest_move_of_a_slab_atom_Å": 0.4, "wavenumbers_cm-1": "669i 222 272 353 414 474 646 741 931 1010 1170 1195 1616 2925 2955", "structure_Å": "C1 0.00 0.00 1.46; H2 0.29 -0.51 2.39; C3 -0.60 1.29 1.56; H4 0.68 2.54 1.82; H5 -0.91 1.66 2.56; Al(s) 1.49 -0.25 0.04; Al(s) -1.12 -0.93 0.07; Al(s) -1.84 1.88 0.03; Al(s) 0.85 2.62 0.17"}}, "run_times": ["a search for a fragment's poses with the learned potential PET-MAD (95 atoms): 184 s on 16 vCPUs (AMD EPYC).", "a search for a step's saddles with the learned potential PET-MAD (95 atoms): 896 s on 16 vCPUs (AMD EPYC).", "rev-vdW-DF2 search for a saddle and its ends in our DFT code, with the learned potential PET-MAD choosing the steps (95 atoms): 804 s on 16 vCPUs (AMD EPYC).", "rev-vdW-DF2 relaxation of a slab in our DFT code (90 atoms): 31 s on 16 vCPUs (AMD EPYC).", "rev-vdW-DF2 single point on a slab in our DFT code, with a search for lower electronic states, 3 runs (90 to 95 atoms): 43 to 912 s each on 16 vCPUs (Intel Xeon).", "r²SCAN+rVV10 single point on a slab in our DFT code, with a search for lower electronic states, 2 runs (90 to 95 atoms): 135 to 202 s each on 16 vCPUs (AMD EPYC, Intel Xeon).", "optB88-vdW single point on a slab in our DFT code, with a search for lower electronic states, 2 runs (90 to 95 atoms): 32 to 45 s each on 16 vCPUs (AMD EPYC).", "RPBE single point on a slab in our DFT code, with a search for lower electronic states, 2 runs (90 to 95 atoms): 42 to 49 s each on 16 vCPUs (AMD EPYC, Intel Xeon).", "searches for saddles and their ends with a learned potential, and not DFT (95 atoms): 15 s on one shared H100.", "rev-vdW-DF2 force constants of an adsorbate by finite differences in our DFT code (95 atoms): 446 s on 16 vCPUs (AMD EPYC)."]}